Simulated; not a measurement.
{"formula": "Bi4Ti3O12", "space_group": "Pc", "property": "point defect", "of": {"defect": "O vacancy", "site": ["O", "2a", 0.5661, 0.4633, 0.6677]}, "method": {"name": "r²SCAN supercell at one k-point, searched from several starting structures in PBEsol, corrected for its size, and set against HSE06's band edges", "program": "VASP 6.6.1, with our DFT code for the band edges and the permittivity, and pydefect 0.10.1 for the correction", "known_error": "Seven anion vacancies' levels were 0.6 eV from measured ones on average; formation energies were 0.5 eV off for Schottky and Frenkel pairs, nearly all in halides, and a like calculation of neutral oxygen vacancies was 0.8 eV off."}, "notes": ["In such a compound of Bi and Ti, HSE06's gap may be too wide as well as too narrow, and the levels' depths err with it. The edges' error also passes into the formation energies of charged states, and of those with a shallow or localised carrier.", "The remaining notes are on the crystal's structure and ground state.", "With spin–orbit coupling a gap in r²SCAN is usually too narrow, so it needn't be nearer the real one than the gap without."], "caution": "Some of these results are doubtful; see the notes after them.", "values": {"host_band_gap_eV": 3.83, "stable_charges": [2, 0], "further_charges_may_be_stable": true, "transition_levels": [{"charges": "+2/0", "above_valence_band_eV": 2.96, "below_conduction_band_eV": 0.87}], "formation_energy_with_fermi_level_at_valence_band_top_eV": {"+2": -3.27, "+1": -0.1, "0": 2.65}, "formation_energy_with_fermi_level_in_mid_gap_eV": 0.56, "growth_for_these_energies": {"favours_the_defect": "most", "chemical_potentials_from_elements_at_0_K_eV": {"O": -2.25}, "in_equilibrium_with": ["elemental Bi", "solid Bi₂Ti₄O₁₁ from the Materials Project"]}, "opposite_growth": {"chemical_potentials_from_elements_at_0_K_eV": {"O": -1.1}, "in_equilibrium_with": ["O₂ gas at 1000 K and 1 bar"], "adds_to_formation_energy_eV": 1.15}, "capture_of_a_carrier": {"charge_before": 0, "captures": "hole", "zero_phonon_line_eV": 2.75, "relaxation_energy_eV": 0.94, "mean_phonon_energy_meV": 47, "huang_rhys_factor": null, "classical_barrier_to_nonradiative_capture_eV": 0.88, "emission_peak_if_radiative_eV": 1.82, "emission_width_at_300_K_eV": 0.58}}, "structure": {"cell": {"a": 16.789, "b": 5.41, "c": 5.464, "beta": 99.33}, "sites": [["Bi", "2a", 0, 0.227, 0], ["Bi", "2a", 0.154, 0.2712, 0.5815], ["Bi", "2a", 0.4459, 0.2464, 0.7437], ["Bi", "2a", 0.7114, 0.25, 0.8803], ["Ti", "2a", 0.3225, 0.2508, 0.2317], ["Ti", "2a", 0.5814, 0.2524, 0.3573], ["Ti", "2a", 0.8346, 0.252, 0.49], ["O", "2a", 0.0782, 0.4896, 0.8176], ["O", "2a", 0.0784, 0.01, 0.3177], ["O", "2a", 0.2183, 0.3041, 0.1861], ["O", "2a", 0.3347, 0.0352, 0.5378], ["O", "2a", 0.3584, 0.4838, 1.0006], ["O", "2a", 0.4656, 0.1856, 0.348], ["O", "2a", 0.5661, 0.4633, 0.6677], ["O", "2a", 0.6004, 0.0267, 0.1244], ["O", "2a", 0.6983, 0.3229, 0.4671], ["O", "2a", 0.8001, 0.0282, 0.2177], ["O", "2a", 0.8276, 0.4515, 0.8026], ["O", "2a", 0.9397, 0.191, 0.5527]], "relaxed_in": "r²SCAN", "starting_structure": "a calculated one from the Materials Project"}, "ground_state": {"method": "r²SCAN", "program": "our DFT code", "energy_above_hull_meV_per_atom": 0, "magnetic_order": "none"}, "notes_on_the_results": {"notes": ["Charges from +2 to 0 were calculated, in a supercell of 152 atoms whose images lie 10.9 Å apart. There, at one mean-value k-point, away from Γ, VASP relaxed nine defect structures with PBEsol, and then, with r²SCAN, the best at each charge that the defect held. A relaxation stops, often at its first step in the second functional, once it is predicted to gain under 4 meV more in the first or 8 meV in the second, and that gain is counted. One that runs out of steps may have up to 50 meV left. The size correction (after Kumagai and Oba) uses a static permittivity of 51 to 102 by axis. Of three sites it is on the one that is lowest at a charge of +2, by 0.18 and 0.53 eV in PBEsol. Its other charges were started only there, and on another site its levels may differ. Of the twelve sites that O has, only three were calculated.", "Aligned by the mean electrostatic potential, HSE06's valence-band top lies 0.55 eV below r²SCAN's, and its conduction-band bottom 0.50 eV above r²SCAN's, whose gap is 2.77 eV with the supercell's settings. These values leave out spin–orbit coupling, which narrows the ground state's gap by 0.13 eV. Unless it is said below, a deep level stays put while those edges move, so its depth changes by that edge's shift.", "The level (+2/0) takes more than one electron at once (negative U), and there the charge +1 lies 0.21 eV higher.", "At a charge of +2, its 2 nearest Ti (at first 1.85 to 2.09 Å away) move about 0.2 Å outwards. At a charge of 0, its 2 nearest Ti (at first 1.85 to 2.09 Å away) move about 0.15 Å outwards.", "At a charge of 0 the defect can capture a hole from the valence-band top, which frees 2.75 eV. The atoms then move, by 8.3 amu^½ Å in mass-weighted distance, and give 0.94 eV to phonons, so the emission peaks at 1.82 eV. Of that relaxation, 0.20 eV is the correction for the cell's size, mostly for the ions' polarisation beyond it. The motion and its forces are only those within the cell. By the forces that set off that motion, the phonons' mean energy is 47 meV, and so the Huang–Rhys factor is 20. That makes the band 0.49 eV wide at half its height in the cold, and 0.58 eV at 300 K. The two states' parabolas cross 0.88 eV up, which is the classical barrier to capture without light. Any error in HSE06's gap passes into these energies. This capture is at the level (+1/0), 2.75 eV above the valence-band top and 1.08 eV below the conduction-band bottom. That isn't among the levels above, since the state at a charge of +1 misses being stable by 0.21 eV where it comes nearest. In that state, with one unpaired electron and 44% of the atoms' spin on one Ti and one Bi, its 2 nearest Ti (at first 1.85 to 2.09 Å away) move about 0.15 Å outwards. Stiff modes rule the phonons' mean energy, and far softer ones the atoms' motion, so that Huang–Rhys factor can't be trusted. The hole is taken from its band's edge, though by this method it first traps itself in this crystal, by 0.35 eV, which would lower the zero-phonon line by as much. In our tests in GaN, this method's emission peaks were 0.15 to 0.9 eV too low.", "No run was made at a negative charge, since the search stops where PBEsol shows no level of the defect's own for more electrons, so such a state isn't ruled out.", "A separate search, for the crystal's neutral vacancies, which our DFT code relaxed from a learned potential's guesses, found this defect lower, with a formation energy at the valence-band top of 1.61 eV at a charge of 0, though perhaps on another site. So a stable charge or a level may be missing or wrong here.", "O₂ is taken as no richer than at 1000 K and 1 bar, and all else is at 0 K. With the Fermi level less than 1.64 eV above the valence-band top its energy is below zero, so it would form until it had pushed the Fermi level back.", "The remaining notes are on the crystal's structure and ground state.", "The ground state's band edges weren't searched for again with spin–orbit coupling, so its gap with that may be too wide.", "Without spin–orbit coupling, a wide gap in r²SCAN of an oxide of Bi is typically within about 10% of the measured edge of absorption."]}, "run_times": {"this_property": ["Our DFT code, r²SCAN single point (38 atoms, 24 k-points): 41 s on 4 vCPUs (AMD EPYC).", "Our DFT code, HSE06 single point with band energies (38 atoms, 30 k-points, bands at 4 k-points): 5.2 min on 32 vCPUs (AMD EPYC).", "Our DFT code, r²SCAN single point with band energies (38 atoms, 50 k-points, bands at 4 k-points): 23 s on 16 vCPUs (AMD EPYC).", "Our DFT code, r²SCAN DFPT Γ-point phonons, permittivity and Born charges with their ground state (38 atoms, 40 k-points, further k-points of its own for the field's response): 6.8 min on 16 vCPUs (AMD EPYC).", "Our DFT code, r²SCAN DFPT Γ-point phonons with their ground state (38 atoms, 120 k-points): 25 min on 16 vCPUs (AMD EPYC).", "pydefect, finite-size charge corrections, 13 runs: 2 to 22 s each on 4 vCPUs (AMD EPYC), summing to 67 s.", "Its runs, timed or not, include those on the perfect crystal, and any on an element, but not those behind its hull of competing phases."]}}